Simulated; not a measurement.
{"formula": "In3AsSe3", "space_group": "Cm", "property": "point defect", "of": {"defect": "In vacancy", "site": ["In", "2a", 0, 0, 0]}, "method": {"name": "HSE06 supercell at one k-point, with the atoms held where r²SCAN+rVV10 left them after a search in PBEsol, and corrected for its size", "program": "VASP 6.6.1, with our DFT code for the band gap and the permittivities, and pydefect 0.10.1 for the correction", "known_error": "This sort of defect wasn't checked systematically, but donors' levels deeper than 0.1 eV were 0.3 eV from measured ones on average, and anion vacancies' 0.5 eV."}, "caution": "Some of these results are doubtful; see the notes after them.", "values": {"host_band_gap_eV": 0.91, "stable_charges": null, "transition_levels": [{"charges": "+1/-1", "above_valence_band_eV": null, "below_conduction_band_eV": null}]}, "structure": {"cell": {"a": 13.842, "b": 4.151, "c": 7.222, "beta": 100.05}, "sites": [["In", "2a", 0, 0, 0], ["In", "2a", 0.2285, 0, 0.7639], ["In", "2a", 0.488, 0, 0.4961], ["As", "2a", 0.4215, 0, 0.8107], ["Se", "2a", 0.1847, 0, 0.0887], ["Se", "2a", 0.6791, 0, 0.5337], ["Se", "2a", 0.9121, 0, 0.2988]], "relaxed_in": "r²SCAN+rVV10", "starting_structure": "a calculated one from the Materials Project"}, "ground_state": {"method": "r²SCAN+rVV10", "program": "our DFT code", "energy_above_hull_meV_per_atom": 18, "magnetic_order": "none"}, "notes_on_the_results": {"notes": ["Charges from +1 to −3 were calculated, in a supercell of 56 atoms whose images lie 11.0 Å apart. There, at one mean-value k-point, away from Γ, VASP relaxed 21 defect structures with PBEsol, and then, with r²SCAN+rVV10, the best at each charge that the defect held. A relaxation stops, often at its first step in the second functional, once it is predicted to gain under 4 meV more in the first or 8 meV in the second, and that gain is counted. One that runs out of steps may have up to 50 meV left. The size correction (after Kumagai and Oba) uses a static permittivity of 10.1 to 16.7 by axis, from our DFT code's perturbation theory with r²SCAN. That functional gives this crystal a direct gap of only 0.50 eV, so the permittivity is a rough one, from a coarse k-mesh that avoids the points of high symmetry. Of three sites it is on the one that is lowest at a charge of −1, by 0.11 and 0.85 eV in PBEsol. Its other charges were started only there, and on another site its levels may differ.", "VASP then ran HSE06 on three of the defect's structures and on the perfect cell, with the atoms held. Those are the states that were stable in r²SCAN or might become so, and the hybrid hasn't tested any other charge. The valence-band top is the perfect cell's highest level, moved by r²SCAN's step from its k-point to the true top, and the gap of 0.9 eV is HSE06's by our DFT code.", "The study in r²SCAN has these doubts. At a charge of +1, but for the move of the valence-band top to HSE06's, holes are bound hardly more deeply than in the perfect crystal, if at all, and may lie on the host. So that charge isn't counted. Whether a charge more positive than −1 is stable isn't known, since that turns on an energy that this method can't give. The hybrid ran only on its structures, so a level beside a charge of +1 isn't settled here either.", "As the Fermi level rises through the gap, the defect's charge seems to go from +1 to −1. (+1/−1) isn't settled: at a charge of 0, not every starting structure settled in the search for a distortion that traps its electron. Whatever that state's energy, the charges +1 and −1 cross 0.66 eV above the valence-band top and 0.24 eV below the conduction-band bottom, so the donor level is at least that deep. The charge of −1 may not be stable at all, since the state at a charge of 0 may lie lower.", "Counting from the valence-band top, the study from r²SCAN+rVV10's energies, in the same gap, has (+1/−1) unsettled at 0.54 eV. Not all of that study's levels are settled.", "At a charge of −1, one Se atom nearby moves 1.6 Å towards the site, and then has 1 As at 2.41 Å and 1 In at 2.62 Å. At a charge of +1, one Se atom nearby moves 2.3 Å, into the empty site, and then has 2 As at 2.47 Å and 1 In at 2.92 Å.", "At a charge of 0 at least one starting structure didn't settle, or rearranged the whole cell, and is left out. Not every starting structure settled in the search for a distortion that traps an electron at a charge of +1, so a lower state at a charge of 0 may have been missed.", "At a charge of +1 it has in effect become Se on In's site beside a vacancy of Se. No barrier to that change was calculated, so a plain vacancy may persist, with other levels. Only the nearest neighbours are listed, so longer bonds may be left out.", "The remaining notes are on the crystal's structure and ground state.", "In r²SCAN+rVV10, a gap as narrow as this crystal's is often half the real one, or less."]}, "run_times": {"this_property": ["Our DFT code, r²SCAN single point, 2 runs (7 atoms): 6 s (48 k-points) and 22 s (200 k-points) on 4 vCPUs (Intel Xeon).", "Our DFT code, r²SCAN single point with band energies, 3 runs (7 atoms): from 18 s (120 k-points, bands at 16 k-points) to 27 s (120 k-points, bands at 194 k-points) on 4 vCPUs, summing to 69 s.", "Our DFT code, HSE06 single point with band energies (7 atoms, 80 k-points, bands at 1 k-point): 2.5 min on 16 vCPUs (AMD EPYC).", "Our DFT code, r²SCAN DFPT permittivity and Born charges with their ground state (7 atoms, 48 k-points): 6.0 min on 4 vCPUs (Intel Xeon Platinum 8488C).", "Our DFT code, r²SCAN DFPT Γ-point phonons with their ground state (7 atoms, 48 k-points): 37 min on 4 vCPUs (Intel Xeon).", "pydefect, finite-size charge corrections, 35 runs: 2 to 4 s each on 4 vCPUs, summing to 78 s.", "Its runs, timed or not, include those on the perfect crystal, and the semilocal search for the defect's structures."]}}